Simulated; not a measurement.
{"formula": "Bi2Si2O7", "space_group": "C2/m", "property": "point defect", "of": {"defect": "F on O's site", "site": ["O", "8j", 0.2503, 0.1455, 0.251]}, "method": {"name": "HSE06 supercell at one k-point, with the atoms held where r²SCAN left them after a search in PBEsol, and corrected for its size", "program": "VASP 6.6.1, with our DFT code for the band gap and the permittivities, and pydefect 0.10.1 for the correction"}, "notes": ["Charges from +1 to −1 were calculated, in a supercell of 88 atoms whose images lie 10.8 Å apart. There, at one mean-value k-point, away from Γ, VASP relaxed twelve defect structures with PBEsol, and then, with r²SCAN, the best at each charge that the defect held. A relaxation stops, often at its first step in the second functional, once it is predicted to gain under 4 meV more in the first or 8 meV in the second, and that gain is counted. One that runs out of steps may have up to 50 meV left. The size correction (after Kumagai and Oba) uses a static permittivity of 11 to 26 by axis. Of three sites it is on the one that is lowest at a charge of +1, by 0.55 and 1.36 eV in PBEsol. Its other charges were started only there, and on another site its levels may differ.", "Only the nearest neighbours are listed, so longer bonds may be left out.", "In such a compound of Bi, HSE06's gap may be too wide as well as too narrow, and the levels' depths err with it.", "The remaining notes are on the crystal's structure and ground state.", "With spin–orbit coupling a gap in r²SCAN is usually too narrow, so it needn't be nearer the real one than the gap without."], "caution": "Some of these results are doubtful; see the notes after them.", "structure": {"cell": {"a": 7.093, "b": 9.271, "c": 4.714, "beta": 99.98}, "sites": [["Bi", "4g", 0, 0.306, 0], ["Si", "4i", 0.2185, 0, 0.4285], ["O", "2c", 0, 0, 0.5], ["O", "4i", 0.3692, 0, 0.7355], ["O", "8j", 0.2503, 0.1455, 0.251]], "relaxed_in": "r²SCAN", "starting_structure": "a calculated one, made by putting other elements into a structure from the Materials Project or the Crystallography Open Database and relaxing it with the learned potential PET-OMat"}, "values": {"host_band_gap_eV": 3.48, "stable_charges": null, "transition_levels": [{"charges": "+1/0", "above_valence_band_eV": null, "below_conduction_band_eV": null}, {"charges": "0/-1", "above_valence_band_eV": null, "below_conduction_band_eV": null}]}, "ground_state": {"method": "r²SCAN", "program": "our DFT code", "energy_above_hull_meV_per_atom": 53, "magnetic_order": "none"}, "notes_on_the_results": {"notes": ["VASP then ran HSE06 on three of the defect's structures and on the perfect cell, with the atoms held. Those are the states that were stable in r²SCAN or might become so, and the hybrid hasn't tested any other charge. The valence-band top is the perfect cell's highest level, moved by r²SCAN's step from its k-point to the true top, and the gap of 3.5 eV is HSE06's by our DFT code. These values leave out spin–orbit coupling, which narrows the ground state's gap by 0.46 eV.", "As the Fermi level rises through the gap, the defect's charge seems to go from +1 to 0, then −1. (+1/0) isn't settled: at a charge of 0, the study in r²SCAN, with self-interaction taken out, traps its electron, and the hybrid binds it less than that study does, and by under 0.6 eV if at all, on a structure from that study. Whatever that state's energy, the charges +1 and −1 cross 3.17 eV above the valence-band top and 0.32 eV below the conduction-band bottom, so the donor level is at least that deep. (0/−1) isn't settled: at a charge of 0, the study in r²SCAN, with self-interaction taken out, traps its electron, and the hybrid binds it less than that study does, and by under 0.6 eV if at all, on a structure from that study. The charge of −1 may not be stable at all, since the state at a charge of 0 may lie lower.", "Counting from the valence-band top, the study from r²SCAN's energies, in the same gap, has (+1/0) at 2.55 eV. That study's energy at a charge of 0 isn't plain r²SCAN's, whose self-interaction tends to spread a carrier. The trapped electron's energy is taken from its orbital, as calculated in the same structure without that carrier.", "At a charge of +1, it has 1 Si at 1.64 Å, where O had 1 Si at 1.62 Å and 1 Bi at 2.34 Å (of which 1 Bi is now 2.79 Å away), and lies 0.6 Å off the site. At a charge of −1, it has 1 Si at 1.63 Å, where O had 1 Si at 1.62 Å and 1 Bi at 2.34 Å (of which 1 Bi is now 3.25 Å away), and lies 1.1 Å off the site, and one O atom has moved 1.0 Å away from the defect's site.", "With self-interaction taken out, the study in r²SCAN traps an electron 0.94 eV from the conduction-band bottom, at a charge of 0. Methods can differ by half an eV or more on such a carrier, even on one structure.", "At a charge of −1 at least one starting structure didn't settle, or rearranged the whole cell, and is left out.", "These further numbers aren't settled. A state at a charge of 0 isn't counted, since a carrier is bound less than in r²SCAN with its self-interaction taken out. If it is counted, then by HSE06's own states, at +1, 0 and −1, (+1/0) lies 0.43 eV below the conduction-band bottom, and (0/−1) lies 0.20 eV below the conduction-band bottom.", "No starting structure put a second electron into the first one's distortion, so a state with two may lie lower than any here, which would deepen its level or add one.", "The remaining notes are on the crystal's structure and ground state.", "Without spin–orbit coupling, a wide gap in r²SCAN of an oxide of Bi is typically within about 10% of the measured edge of absorption."], "on_the_method": {"known_error": "Twenty donors' levels were 0.13 eV from measured ones on average, but the eight deeper than 0.1 eV were 0.3 off and the worst 1.2."}}, "run_times": {"this_property": ["Our DFT code, r²SCAN single point (11 atoms, 75 k-points): 6 s on 4 vCPUs (Intel Xeon 6975P-C).", "Our DFT code, HSE06 single point with band energies (11 atoms, 75 k-points, bands at 2 k-points): 27 s on 16 vCPUs (AMD EPYC).", "Our DFT code, r²SCAN single point with band energies (11 atoms, 128 k-points, bands at 4 k-points): 7 s on 4 vCPUs (Intel Xeon 6975P-C).", "Our DFT code, r²SCAN DFPT Γ-point phonons, permittivity and Born charges with their ground state (11 atoms, 96 k-points, further k-points of its own for the field's response): 25 s on 16 vCPUs (AMD EPYC).", "pydefect, finite-size charge corrections, 18 runs: 2 to 3 s each on 4 vCPUs (Intel Xeon), summing to 37 s.", "Its runs, timed or not, include those on the perfect crystal, and the semilocal search for the defect's structures."]}}